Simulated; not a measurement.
{"formula": "LiGaPaBr6", "space_group": "P-31c", "property": "relaxed structure and formation energy", "method": {"name": "r²SCAN+rVV10", "program": "dft", "known_error": "On compounds of Pa to Cm in our tests, with or without rVV10, it missed over 50 measured formation enthalpies by 0.07 to 0.08 eV per atom and 147 volumes by 2.2% on average. Its competing phases and elements may have used any of our builds. Put on one zero, their energies agreed within 0.13 meV per atom in nine of ten, but about one magnetic run in fifty ended in another state."}, "notes": ["A learned potential took the relaxation's first steps, and DFT finished it. No distortion of lower symmetry was looked for, except any that an order of spins or orbitals brings, so the crystal may be unstable against one.", "The values with spin–orbit coupling rest on a further run, with no atom moved and the spins started along c. All the others leave it out. With Pa to Cm we haven't tested the coupling's effect on the formation energy against measurement, and it can differ much between functionals and between programs.", "The hull is built from a list of measured and predicted phases of these elements, in the same method. Most of those were relaxed by a learned potential and then loosely by DFT, which in a few left the potential's cell as it was.", "In our tests the cohesive energies of Th to Cm missed by up to 1 eV per atom.", "Our list of phases has no other structure of this formula, so none was compared.", "Few compounds of Pa have been made, so a missing competing phase is likelier than usual.", "A partly filled 5f shell has several states in r²SCAN, and a calculation can end in one that is up to 0.1 eV per atom above the lowest, with another gap and another ranking of the magnetic orders.", "The moments on protactinium are the spins alone, without the orbital moment, which opposes the spin and is usually as large or larger. The real moments on protactinium, and their order, may be quite different, or they may vanish.", "Protactinium has no stable isotope, so this crystal is radioactive.", "With spin–orbit coupling a gap in r²SCAN+rVV10 is usually too narrow, so it needn't be nearer the real one than the gap without.", "r²SCAN+rVV10 can choose the wrong magnetic order, or give one to a crystal that really has none."], "caution": "Some of these results are doubtful; see the notes after them.", "values": {"formation_energy_eV_per_atom": -1.431, "energy_above_hull_meV_per_atom": 43, "cohesive_energy_eV_per_atom": 3.7, "band_gap_eV": 1.22, "gap_is_direct": true, "least_direct_gap_eV": 1.22, "density_g_per_cm3": 4.57, "volume_Å3_per_atom": 31.81, "magnetic_order": "ferromagnetic", "kind_of_order_is_decided_in_this_method": false, "net_moment_μB_per_formula_unit": 1.0, "formation_energy_with_spin_orbit_eV_per_atom": -1.427, "band_gap_with_spin_orbit_eV": 0.96, "dimensions_of_bonding": 3, "is_polar": false, "nearest_neighbours_Å": {"Li–Br": 2.74, "Pa–Br": 2.81, "Ga–Br": 3.06}, "neighbours": {"Li": "6 Br at 2.74 Å [LiBr₆ octahedron, angles 87 to 94°]", "Ga": "6 Br at 3.06 Å [GaBr₆ octahedron]", "Pa": "6 Br at 2.81 Å [PaBr₆ octahedron, angles 84 to 94°]", "Br": "1 Li at 2.74 Å, 1 Pa at 2.81 Å and 1 Ga at 3.06 Å"}, "lowest_mixture_of_other_formulas": [{"formula": "PaBr4", "space_group": "I4_1/a", "share_of_atoms": 0.417, "formation_energy_eV_per_atom": -1.688, "structure_is_by_analogy": true}, {"formula": "LiGaBr3", "space_group": "P2_1/m", "share_of_atoms": 0.278, "formation_energy_eV_per_atom": -1.228, "structure_is_from": "the Materials Project"}, {"formula": "Li2PaBr6", "space_group": "P-31c", "share_of_atoms": 0.25, "formation_energy_eV_per_atom": -1.72, "structure_is_by_analogy": true}, {"formula": "Ga", "share_of_atoms": 0.056}], "energy_above_that_mixture_meV_per_atom": 43}, "structure": {"cell": {"a": 7.056, "c": 13.28}, "sites": [["Li", "2c", "1/3", "2/3", 0.25], ["Ga", "2b", 0, 0, 0], ["Pa", "2d", "2/3", "1/3", 0.25], ["Br", "12i", 0.007, 0.3613, 0.1299]], "relaxed_in": "r²SCAN+rVV10", "before_relaxation": {"source": "a calculated one from the Alexandria database", "space_group": "P-31c", "cell": {"a": 7.175, "c": 13.823}, "sites": [["Li", "2c", "1/3", "2/3", 0.25], ["Ga", "2b", 0, 0, 0], ["Pa", "2d", "2/3", "1/3", 0.25], ["Br", "12i", 0.0022, 0.359, 0.1343]]}}, "notes_on_the_results": {"notes": ["Through its 6 Br, Li shares edges with 3 Pa, and corners with 6 Ga. Through its 6 Br, Ga shares corners with 6 Li and 6 Pa. Through its 6 Br, Pa shares edges with 3 Li, and corners with 6 Ga.", "The formation energy is relative to bcc Li, α-Ga, tetragonal Pa and solid Br₂.", "The PaBr₄ in the mixture lies 4 meV per atom below a measured form, which is in space group I4_1/amd (COD 1527192).", "The magnetic order is undecided, since the lowest states are too close to rank with confidence. The spins lie 7.1 Å or more apart and hardly couple, so they would be paramagnetic at all but the lowest temperatures.", "The band gap is direct, at M. Both edges of the gap belong to the majority spin. The valence bands are as high at Γ, to within 0.01 eV. r²SCAN puts the filled 5f levels of protactinium too high and the empty ones too low, so the real gap may be much wider than r²SCAN's, as it was by 1.5 to 2 eV in our tests of three dioxides."]}, "run_times": {"relaxation_and_ground_state": ["The learned potential PET-MAD, first guess at the structure, which DFT may not use (18 atoms): 10 s on 4 vCPUs (Intel Xeon).", "r²SCAN+rVV10 single point, 5 runs (spin-polarised): from 6 s (36 atoms, 6 k-points, light settings) to 24 s (36 atoms, 16 k-points, light settings) on 16 vCPUs, summing to 74 s.", "r²SCAN+rVV10 single point, 5 runs (18 atoms, light settings): from 10 s (12 k-points) to 27 s (12 k-points, spin-polarised) on 4 vCPUs, summing to 89 s.", "r²SCAN+rVV10 relaxation, 3 runs (18 atoms, spin-polarised): from 7 s to 27 s (both of those: 75 k-points, 2 steps) on 16 vCPUs, summing to 53 s.", "r²SCAN+rVV10 single point with band energies, 3 runs (18 atoms, spin-polarised): from 10 s (75 k-points, bands at 25 k-points) to 14 s (75 k-points, bands at 16 k-points) on 16 vCPUs, summing to 37 s.", "r²SCAN+rVV10+SOC single point with band energies, 2 runs (18 atoms, 12 k-points): 14 s (with a search for the band edges over many further k-points) and 36 s (bands at 10 k-points) on 16 vCPUs.", "Together these used 64 vCPU-minutes."]}}